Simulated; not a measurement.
{"formula": "V2CuZn", "space_group": "Pmma", "property": "relaxed structure and formation energy", "method": {"name": "r²SCAN", "program": "dft", "known_error": "On alloys and other crystals with few anions or none in our tests, it missed measured formation enthalpies by 0.05 eV per atom and volumes by 1.5% on average. Its competing phases and elements may have used any of our builds. Put on one zero, their energies agreed within 0.13 meV per atom in nine of ten, but about one magnetic run in fifty ended in another state."}, "notes": ["A learned potential took the relaxation's first steps, and DFT finished it. No distortion of lower symmetry was looked for, except any that an order of spins or orbitals brings, so the crystal may be unstable against one.", "The hull is built from a list of measured and predicted phases of these elements, in the same method. Most of those were relaxed by a learned potential and then loosely by DFT, which in a few left the potential's cell as it was.", "In our tests the cohesive energies of 22 transition metals missed by 0.4 eV per atom on average, and a compound carries its elements' errors in proportion.", "The states at the Fermi level are averaged over about 0.1 eV.", "A label such as V1 counts that element's sites, in the structure's order.", "The formation energy is relative to bcc V, fcc Cu and hcp Zn.", "Our list of phases has no other structure of this formula, so none was compared."], "values": {"formation_energy_eV_per_atom": -0.052, "energy_above_hull_meV_per_atom": 5, "cohesive_energy_eV_per_atom": 3.73, "band_gap_eV": 0.0, "states_at_fermi_level_per_eV_per_atom": 0.55, "unenhanced_sommerfeld_coefficient_mJ_per_K2_per_mol_of_atoms": 1.29, "density_g_per_cm3": 7.45, "volume_Å3_per_atom": 12.86, "magnetic_order": "none", "dimensions_of_bonding": 3, "is_polar": false, "nearest_neighbours_Å": {"Cu–Zn": 2.51, "V–V": 2.51}, "neighbours": {"V1": "10 V (8 at 2.51 to 2.82 and 2 at 3.20 Å), 2 Cu at 2.64 Å and 2 Zn at 2.86 Å", "V2": "10 V (8 at 2.51 to 2.82 and 2 at 3.20 Å), 2 Zn at 2.67 Å and 2 Cu at 2.87 Å", "Cu": "6 Zn (4 at 2.51 and 2 at 2.81 Å), 2 Cu at 2.59 Å and 4 V (2 at 2.64 and 2 at 2.87 Å)", "Zn": "6 Cu (4 at 2.51 and 2 at 2.81 Å), 2 Zn at 2.58 Å and 4 V (2 at 2.67 and 2 at 2.86 Å)"}, "lowest_mixture_of_other_formulas": [{"formula": "V2Zn", "space_group": "Fmmm", "share_of_atoms": 0.5, "formation_energy_eV_per_atom": -0.064, "structure_is_from": "Alexandria"}, {"formula": "Cu3Zn", "space_group": "Pm-3m", "share_of_atoms": 0.333, "formation_energy_eV_per_atom": -0.076, "structure_is_by_analogy": true}, {"formula": "V", "share_of_atoms": 0.167}], "energy_above_that_mixture_meV_per_atom": 5}, "structure": {"cell": {"a": 3.199, "b": 3.87, "c": 8.314}, "sites": [["V", "2e", 0.25, 0, 0.1253], ["V", "2f", 0.25, 0.5, 0.8783], ["Cu", "2e", 0.25, 0, 0.6227], ["Zn", "2f", 0.25, 0.5, 0.3784]], "relaxed_in": "r²SCAN", "before_relaxation": {"source": "a calculated one from the Alexandria database", "space_group": "Pmma", "cell": {"a": 3.196, "b": 3.947, "c": 8.416}, "sites": [["V", "2e", 0.25, 0, 0.1236], ["V", "2f", 0.25, 0.5, 0.8805], ["Cu", "2e", 0.25, 0, 0.6245], ["Zn", "2f", 0.25, 0.5, 0.3765]]}}, "notes_on_the_results": {"notes": ["No lower state came from starting with parallel or opposed spins."]}, "run_times": {"relaxation_and_ground_state": ["The learned potential PET-OMat, first guess at the structure, which DFT may not use (8 atoms): 9 s on 4 vCPUs (AMD EPYC).", "r²SCAN single point, 12 runs (8 atoms): from 10 s (80 k-points, spin-polarised) to 45 s (432 k-points, spin-polarised, light settings) on 4 vCPUs (AMD EPYC), summing to 4.2 min.", "r²SCAN single point, 6 runs (16 atoms, 216 k-points, spin-polarised, light settings): 16 to 22 s each on 16 vCPUs (AMD EPYC), summing to 2.0 min.", "r²SCAN relaxation, 2 runs (8 atoms, 6 steps): 10 s (378 k-points) and 16 s (792 k-points) on 16 vCPUs (AMD EPYC).", "r²SCAN single point with band energies (8 atoms, 432 k-points, bands at 366 k-points): 9 s on 16 vCPUs (AMD EPYC).", "Together these used 58 vCPU-minutes."]}}